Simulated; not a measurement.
{"formula": "PbV4Se8", "space_group": "C2/m", "property": "magnetic ground state among collinear orders", "method": {"name": "r²SCAN", "program": "dft", "known_error": "On metals of V to Ni other than oxides and halides in our tests, it told rightly whether a magnet has a net moment or is an antiferromagnet in 82 of 96, made strong magnets' net moments 14% too large on average, and gave moments to 13 of 22 that have no magnetic order. Its competing phases and elements may have used any of our builds. Put on one zero, their energies agreed within 0.13 meV per atom in nine of ten, but about one magnetic run in fifty ended in another state."}, "notes": ["The moments are spins alone, and a site's is that within a sphere whose radius is about 0.4 of its atom's shortest bond.", "A label such as V1 counts that element's sites, in the structure's order.", "The values with spin–orbit coupling rest on a further run, with no atom moved and the spins started along c. All the others leave it out.", "The polarisation is averaged over about 0.1 eV.", "Moments that are too large can reverse the polarisation's sign, as they do in iron.", "In our tests r²SCAN made most magnetic metals' net moments too large, a few by over half. A weak moment can be several times too large, and even a large one may not be real.", "Without a U, r²SCAN can turn an insulating sulfide or selenide with moments into a metal, as r²SCAN did GaV₄S₈ in our tests, though most such metals had no gap in HSE06 either."], "caution": "Some of these results are doubtful; see the notes after them.", "values": {"magnetic_order": "ferromagnetic", "kind_of_order_is_decided_in_this_method": false, "net_moment_μB_per_formula_unit": 6.0, "magnetisation_T": 0.22, "site_moments_μB": {"V1": 1.58, "V2": 1.54, "Se1": -0.13, "Se2": -0.14, "Se3": -0.12}, "spin_polarisation_at_fermi_level_percent": 97, "with_spin_orbit": {"sizes_of_spin_moments_μB": {"V": 1.56}, "net_spin_moment_μB_per_formula_unit": 6.03}, "without_it_on_the_same_k_points": {"sizes_of_spin_moments_μB": {"V": 1.56}, "net_spin_moment_μB_per_formula_unit": 6.0}, "list_of_orders": [{"order": "parallel spins", "energy_meV_per_magnetic_atom": 0}, {"order": "spins opposed in none of the V1–V1 pairs at 3.10 Å, none of the V2–V2 pairs at 3.61 Å and all at 7.18 Å", "energy_meV_per_magnetic_atom": 0.3}, {"order": "spins opposed in none of the V1–V1 pairs at 3.10 Å, half of the V2–V2 pairs at 3.61 Å and all at 7.18 Å", "energy_meV_per_magnetic_atom": 27}, {"order": "spins opposed in all of the V1–V1 pairs at 3.10 Å, half of the V2–V2 pairs at 3.61 Å and none at 7.18 Å", "energy_meV_per_magnetic_atom": 127}]}, "structure": {"cell": {"a": 12.251, "b": 7.141, "c": 9.276, "beta": 128.81}, "sites": [["Pb", "2a", 0, 0, 0], ["V", "4h", 0, 0.2826, 0.5], ["V", "4i", 0.2742, 0, 0.5036], ["Se", "4i", 0.007, 0, 0.3308], ["Se", "4i", 0.4689, 0, 0.2686], ["Se", "8j", 0.2367, 0.2547, 0.2957]], "relaxed_in": "r²SCAN", "starting_structure": "a calculated one from the Alexandria database"}, "ground_state": {"method": "r²SCAN", "program": "dft", "energy_above_hull_meV_per_atom": 24}, "notes_on_the_results": {"notes": ["By their coarse meshes of k-points, the list's energies can be several meV off.", "Learned potentials relaxed some other structures of this formula and put them higher, and DFT didn't calculate them, so one may still be lower.", "The magnetic order is undecided, since the lowest states are too close to rank with confidence. One of them has opposed spins and no net moment, and the values are for another.", "No state is clearly lower than this one, of those found from 23 collinear starts. The list's distances and energies, per V, are from rougher runs with fewer k-points, on the structure relaxed from parallel spins. With the two compared states relaxed and with the full k-points, the best other state lies 0.3 meV per V lower. That is so slight that parallel spins are shown by convention. The list leaves out further states, from +27 up.", "The minority spin has a gap of 0.65 eV, with the Fermi level within 0.05 eV of its lower edge."]}}